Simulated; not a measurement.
{"formula": "RbHgCl3", "space_group": "C2/m", "property": "orbital make-up of the electronic states", "method": {"name": "r²SCAN+rVV10, with Löwdin's projections of the states", "program": "our DFT code", "known_error": "In our tests on 61 crystals, our DFT code and VASP agreed within 0.05 eV on a centre and 1 point on a share nine times in ten, but another choice of orbitals often changes a share by 10 to 60% of itself, and typically moves a centre by 0.1 eV, or by 0.3 for an early metal's d and 0.7 for a metal's p."}, "notes": ["Our DFT code projects the states on free atoms' orbitals, made orthogonal by Löwdin's method, and our own script averages over energy, so counts and shares are approximate.", "A shell's centre is the mean energy of the middle 80% of its filled states, over all its element's atoms, and its marks are the means around their 10% and 90% points. Its count includes its share of the bonds, so a formally empty shell has one too.", "Energies are from the valence-band top, and states are counted down to −17 eV. A shell may have gaps between its marks, so its centre is a mean and needn't be a level. Weight in a distant band can pull a mark far out, and the centre too.", "The shares of the highest filled and the lowest empty state are means over any states that are degenerate with them. Those within 0.3 eV can differ, since a flatter band nearby can outweigh that state.", "These states are calculated without spin–orbit coupling, which would split Hg 5d and Rb 4p.", "The remaining notes are on the crystal's structure and ground state.", "The gap of a halide in r²SCAN+rVV10 is typically 25 to 35% too narrow, by our tests."], "caution": "Some of these results are doubtful; see the notes after them.", "values": {"filled_shells": {"Rb 4p": {"electrons_per_atom": 6.0, "centre_eV": -8.5, "lower_mark_eV": -8.6, "upper_mark_eV": -8.5}, "Hg 5d": {"electrons_per_atom": 10.0, "centre_eV": -5.06, "lower_mark_eV": -5.4, "upper_mark_eV": -3.1}, "Cl 3p": {"electrons_per_atom": 5.6, "centre_eV": -1.19, "lower_mark_eV": -3.6, "upper_mark_eV": -0.3}}, "shares_within_0.3_eV_of_the_valence_band_top_percent": {"Cl 3p": 90, "Hg 5d": 9, "the rest": 1}, "shares_within_0.3_eV_of_the_conduction_band_bottom_percent": {"Cl 3p": 27, "Hg 5d": 1, "the rest": 72}, "shares_of_the_highest_filled_state_percent": {"Cl 3p": 89, "Hg 5d": 9, "the rest": 1}, "shares_of_the_lowest_empty_state_percent": {"Cl 3p": 23, "Hg 5d": 1, "the rest": 75}}, "structure": {"cell": {"a": 13.441, "b": 9.966, "c": 4.541, "beta": 92.19}, "sites": [["Rb", "4i", 0.2244, 0, 0.2305], ["Hg", "4g", 0, 0.3032, 0], ["Cl", "4i", 0.3965, 0, 0.7455], ["Cl", "8j", 0.1322, 0.2061, 0.7184]], "relaxed_in": "r²SCAN+rVV10", "starting_structure": "a calculated one from the Alexandria database"}, "ground_state": {"method": "r²SCAN+rVV10", "program": "our DFT code", "energy_above_hull_meV_per_atom": 43, "magnetic_order": "none"}, "notes_on_the_results": {"notes": ["The highest energy at which Rb 4p holds most of the states is −8.40 eV, and the next band begins 2.90 eV above that.", "The rest of the states lies in shells that aren't named, such as most elements' outer s, or in no orbital, as between the atoms. At the conduction-band bottom it is so large that the named shells are a poor description. Most metals' empty p shells aren't projected on, so their neighbours' counts and shares take in part of that weight.", "The remaining notes are on the crystal's structure and ground state.", "The crystal lies 43 meV per atom above another structure of this formula, one built by analogy with a form of RbCdCl₃, in space group Pnma."]}, "run_times": {"this_property": ["Our DFT code, r²SCAN+rVV10 single point with density of states (10 atoms, 54 k-points, 588-point k-mesh for the density of states): 23 s on 16 vCPUs (Intel Xeon)."]}}